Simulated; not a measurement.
{"formula": "LaAgTeSe", "space_group": "R-3m", "property": "relaxed structure and formation energy", "method": {"name": "r²SCAN+rVV10", "program": "dft"}, "notes": ["A learned potential took the relaxation's first steps, and DFT finished it. No distortion of lower symmetry was looked for, except any that an order of spins or orbitals brings, so the crystal may be unstable against one.", "The values with spin–orbit coupling rest on a further run, with no atom moved. All the others leave it out.", "The hull is built from a list of measured and predicted phases of these elements, in the same method. Most of those were relaxed by a learned potential and then loosely by DFT, which in a few left the potential's cell as it was.", "In our tests the cohesive energies of 22 transition metals missed by 0.4 eV per atom on average, and a compound carries its elements' errors in proportion.", "r²SCAN+rVV10 puts Cu's and Ag's filled d levels too high, so such a compound's gap is typically 0.6 to 1.1 eV too narrow, and can close.", "With spin–orbit coupling a gap in r²SCAN+rVV10 is usually too narrow, so it needn't be nearer the real one than the gap without."], "values": {"formation_energy_eV_per_atom": -1.364, "energy_above_hull_meV_per_atom": 54, "cohesive_energy_eV_per_atom": 4.52, "band_gap_eV": 1.76, "gap_is_direct": false, "least_direct_gap_eV": 1.83, "density_g_per_cm3": 6.45, "volume_Å3_per_atom": 29.19, "magnetic_order": "none", "formation_energy_with_spin_orbit_eV_per_atom": -1.359, "band_gap_with_spin_orbit_eV": 1.62, "least_direct_gap_with_spin_orbit_eV": 1.64, "dimensions_of_bonding": 3, "is_polar": false, "nearest_neighbours_Å": {"Ag–Te": 2.88, "La–Se": 2.91}, "neighbours": {"Ag": "4 Te (1 at 2.88 and 3 at 2.90 Å) and 3 Ag at 3.40 Å [AgTe₄ tetrahedron]", "La": "4 Se (3 at 2.91 and 1 at 3.08 Å) and 3 Te at 3.42 Å", "Te": "4 Ag (1 at 2.88 and 3 at 2.90 Å) and 3 La at 3.42 Å", "Se": "4 La (3 at 2.91 and 1 at 3.08 Å)"}, "lowest_mixture_of_other_formulas": [{"formula": "La2Se3", "space_group": "Pnma", "share_of_atoms": 0.417, "formation_energy_eV_per_atom": -2.356, "structure_is_by_analogy": true}, {"formula": "Ag2Te", "space_group": "P2_1/c", "share_of_atoms": 0.25, "formation_energy_eV_per_atom": -0.081, "structure_is_from": "the Materials Project"}, {"formula": "LaTe2", "space_group": "P4bm", "share_of_atoms": 0.25, "formation_energy_eV_per_atom": -1.642, "structure_is_from": "the Materials Project"}, {"formula": "Ag", "share_of_atoms": 0.083}], "energy_above_that_mixture_meV_per_atom": 48}, "structure": {"cell": {"a": 4.775, "c": 35.487}, "sites": [["Ag", "6c", 0, 0, 0.1947], ["La", "6c", 0, 0, 0.3899], ["Te", "6c", 0, 0, 0.1136], ["Se", "6c", 0, 0, 0.303]], "relaxed_in": "r²SCAN+rVV10", "before_relaxation": {"source": "a calculated one from the Alexandria database", "space_group": "R-3m", "cell": {"a": 4.819, "c": 35.654}, "sites": [["Ag", "6c", 0, 0, 0.1954], ["La", "6c", 0, 0, 0.3895], ["Te", "6c", 0, 0, 0.1133], ["Se", "6c", 0, 0, 0.3029]]}}, "notes_on_the_results": {"notes": ["Through its 4 Te, Ag shares edges with 3 Ag and 3 La, and corners with 6 Ag (Ag–Te–Ag 111°) and 6 La. Through its 3 Te and 4 Se, La shares edges with 3 Ag and 9 La, and corners with 6 Ag.", "The formation energy is relative to fcc Ag, double hcp La, trigonal Te and trigonal Se.", "The crystal lies 54 meV per atom above another structure of this formula, one built by analogy with a form of LaCuTeSe, in space group P2_1/c. That structure has a formation energy of −1.418 eV per atom and 26.5 Å³ per atom, and is listed with 16 atoms in its primitive cell. On its own mesh of k-points, that structure's gap is 0.9 eV in r²SCAN+rVV10 (a full calculation, which looks between those k-points, may find it up to 1 eV narrower, or closed).", "No moments survive from a start with parallel spins.", "The band gap is indirect, from a point near k = (0.1, 0, 0.83) to the zone-boundary point k = (0, 0, 1.5). At their nearest, the two edges' k-points lie 0.20 Å⁻¹ apart. The least direct gap lies at the zone-boundary point k = (0, 0, 1.5). Here k is in the reciprocal axes of the conventional cell."], "on_the_method": {"known_error": "On compounds with a large volume per atom in our tests, it missed measured formation enthalpies by 0.06 eV per atom and volumes by 1.7% on average. Its competing phases and elements may have used any of our builds. Put on one zero, their energies agreed within 0.13 meV per atom in nine of ten, but about one magnetic run in fifty ended in another state."}}, "run_times": {"relaxation_and_ground_state": ["The learned potential PET-MAD, first guess at the structure, which DFT may not use (8 atoms): 10 s on 4 vCPUs (AMD EPYC).", "r²SCAN+rVV10 single point, 3 runs (8 atoms): from 10 s (32 k-points) to 24 s (200 k-points) on 4 vCPUs (Intel Xeon), summing to 54 s.", "r²SCAN+rVV10 relaxation (8 atoms, 49 k-points, 7 steps): 27 s on 4 vCPUs (Intel Xeon).", "r²SCAN+rVV10 single point with band energies, 2 runs (8 atoms, 49 k-points): 14 s (bands at 20 k-points) and 27 s (bands at 57 k-points) on 4 vCPUs (Intel Xeon).", "r²SCAN+rVV10+SOC single point with band energies, 2 runs (8 atoms, 32 k-points): 5 s (with a search for the band edges over many further k-points) and 15 s (bands at 9 k-points) on 16 vCPUs.", "Together these used 14 vCPU-minutes."]}}